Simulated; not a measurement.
{"formula": "Ba2Pd3AuSb4", "space_group": "P-4m2", "property": "surface energy and work function", "of": {"face": "(0 0 1)", "terminations": ["Pd, with 2 Sb at 1.29 Å beneath it as cut", "Ba, with Sb at 1.23 Å beneath it as cut"]}, "method": {"name": "r²SCAN+rVV10 on a slab", "program": "dft", "known_error": "In our r²SCAN tests, work functions were 0.2 eV too low on average and up to 0.7 (37 faces of 16 crystals), and five elements' mean surface energies within 21% of measurement; compounds' are untested."}, "notes": ["The surface stress is rough: in our test on one face of a metal, it went from 0.8 to 1.9 N/m with the mesh and the thickness.", "The cut breaks 17.6 Ba–Pd (3.68 Å), 17.6 Ba–Sb (3.64 Å) and 4.4 Pd–Sb (2.69 Å) bonds per nm², for the two new faces together.", "The slab's two sides differ, so its energy and stress are their means, and any pair of numbers is in the order of the terminations.", "The slab is bare and stoichiometric. A learned potential (PET-OMat) chose its cut and starting positions, from which r²SCAN+rVV10 relaxed it, with its middle held. A reconstruction may have been missed, and no other thickness was tried.", "The values leave out spin–orbit coupling."], "values": {"mean_surface_energy_J_per_m2": 1.03, "work_function_eV": [4.64, 2.05], "mean_tensile_surface_stress_averaged_over_directions_N_per_m": 0.2, "outer_atoms_move_out_from_slab_middle_A": [{"Pd": -0.17}, {"Ba": -0.23}]}, "structure": {"cell": {"a": 4.773, "c": 10.787}, "sites": [["Ba", "2g", 0, 0.5, 0.2452], ["Pd", "1a", 0, 0, 0], ["Pd", "2g", 0, 0.5, 0.6197], ["Au", "1b", 0.5, 0.5, 0], ["Sb", "1c", 0.5, 0.5, 0.5], ["Sb", "1d", 0, 0, 0.5], ["Sb", "2g", 0, 0.5, 0.869]], "relaxed_in": "r²SCAN+rVV10", "starting_structure": "a calculated one from the Alexandria database", "slab": {"atoms": 10, "thickness_A": 10.8, "surface_cell": {"a": 4.77, "b": 4.77, "gamma": 90.0}}}, "ground_state": {"method": "r²SCAN+rVV10", "program": "dft", "energy_above_hull_meV_per_atom": 10, "magnetic_order": "none"}, "notes_on_the_results": {"notes": ["Another cut of this face gives 1.1 J/m², as the mean of its two sides."]}, "run_times": {"this_property": ["The learned potential PET-OMat, first guess at the structure, which DFT may not use (10 atoms): 11 s on 4 vCPUs (AMD EPYC).", "The learned potential PET-OMat, screening and relaxations of candidate slabs, 3 runs (at most 112 atoms): from 26 s (1 face) to 4.5 min (13 faces) on 16 vCPUs (AMD EPYC), summing to 5.7 min.", "r²SCAN+rVV10 relaxation in a fixed cell, 4 runs (cell with vacuum): from 36 s (10 atoms, 64 k-points, 4 steps) to 4.0 min (40 atoms, 18 k-points, 7 steps) on 16 vCPUs (Intel Xeon), summing to 7.4 min.", "r²SCAN+rVV10 single point, 8 runs: from 27 s (20 atoms, 448 k-points) to 3.4 min (40 atoms, 40 k-points, cell with vacuum) on 16 vCPUs, summing to 9.0 min.", "Together these used 5.9 vCPU-hours.", "These runs were for 4 cuts of its faces together."]}}